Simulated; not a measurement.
{"formula": "W2NiP3", "space_group": "C2/m", "property": "vacancy", "of": {"defect": "P vacancy", "charge": 0}, "method": {"name": "r²SCAN supercell, relaxed in a fixed cell", "program": "dft", "known_error": "In 25 pure metals the vacancy's energy was 0.3 eV from the measured one on average and up to 1.1 eV off; no alloy or metallic compound was checked, and of magnetic compounds only two oxides, whose O vacancies were 0.3 and 0.9 eV too high."}, "notes": ["An element's sites are numbered in the order in which the structure lists them.", "The values leave out spin–orbit coupling."], "values": {"formation_energy_with_its_atom_put_in_its_element_eV": null, "element_as": null, "change_of_net_moment_muB": null}, "structure": {"cell": {"a": 12.579, "b": 3.268, "c": 8.471, "beta": 105.17}, "sites": [["W", "4i", 0.1747, 0, 0.8753], ["W", "4i", 0.3226, 0, 0.6314], ["Ni", "2a", 0, 0, 0], ["Ni", "2d", 0, 0.5, 0.5], ["P", "4i", 0.0193, 0, 0.3102], ["P", "4i", 0.3185, 0, 0.3448], ["P", "4i", 0.3746, 0, 0.9368]], "relaxed_in": "r²SCAN", "starting_structure": "a calculated one from the Materials Project"}, "ground_state": {"method": "r²SCAN", "program": "dft", "energy_above_hull_meV_per_atom": 45, "magnetic_order": "none"}, "notes_on_the_results": {"notes": ["Its energy isn't settled. Of the 36 atoms over 5.1 Å away, it moves 3 by more than the 0.5 Å that is allowed. The largest such move is Ni's 0.65 Å, so the supercell may be too small for it, or the crystal unstable. The crystal itself has a lower form, into which the defect lets it relax. With the atom put back, the supercell of 72 atoms relaxes to 8 meV per atom under the crystal, or 0.61 eV in all. There Ni has moved furthest, by 0.48 Å, and to within 0.1 Å the space group is Cm. In a metal, so small a gain may come from the sampling of k-points. In a supercell of 72 atoms that repeats every 9.8 Å, the calculation gave 2.07 eV for the vacancy on P1, against black P (space group Cmce; measured enthalpies usually start from red P or else from white P, which lies higher). The vacancy is set against the supercell relaxed without it, which lies 0.61 eV under the undistorted crystal. A lone vacancy's energy in this crystal may be very different, so nothing here counts as a value. A learned potential (PET-OMat) gave DFT its first guess."]}, "run_times": {"this_property": ["The learned potential PET-OMat, relaxations of a supercell with a vacancy (71 atoms, 3 defect positions): 58 s on 16 vCPUs (AMD EPYC).", "r²SCAN relaxation in a fixed cell, 7 runs (18 k-points): from 72 s (71 atoms, 7 steps) to 1.7 min (71 atoms, 11 steps) on 16 vCPUs (AMD EPYC), summing to 9.7 min.", "r²SCAN single point, 18 runs: from 28 s (71 atoms, 18 k-points) to 2.9 min (71 atoms, 144 k-points) on 16 vCPUs (AMD EPYC), summing to 23 min.", "r²SCAN single point (12 atoms, 108 k-points): 11 s on 4 vCPUs (AMD EPYC).", "Together these used 8.9 vCPU-hours.", "Its runs, timed or not, include those on the perfect crystal, but not any shared ones behind its element's energy."]}}